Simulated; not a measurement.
{"formula": "MgZn4Te5", "space_group": "P3m1", "property": "band gap under pressure", "method": {"name": "r²SCAN+rVV10, from cells of slightly less and more volume with the shape and atoms relaxed, at 0 K", "program": "dft", "known_error": "In our tests of r²SCAN on nine mostly stiff crystals without moments, the gap's dE/d ln V was on average 1.0 eV from the measured one and its dE/dP 7 meV per GPa, though a soft crystal's error per GPa can be many times that."}, "notes": ["The slopes leave out spin–orbit coupling, which can change them.", "The remaining notes are on the crystal's structure and ground state.", "The gap in r²SCAN+rVV10 is typically 20 to 30% too narrow, by our tests.", "With spin–orbit coupling a gap in r²SCAN+rVV10 is usually too narrow, so it needn't be nearer the real one than the gap without."], "caution": "The crystal's structure or ground state is in some doubt; see the notes after the results.", "values": {"gap_slope_with_pressure_meV_per_GPa": 78.7, "gap_slope_with_log_volume_eV": -3.82, "least_direct_gap_slope_with_log_volume_eV": -3.82, "hydrostatic_bulk_modulus_GPa": 48.5}, "structure": {"cell": {"a": 4.33, "c": 35.871}, "sites": [["Mg", "1a", 0, 0, 0], ["Mg", "1a", 0, 0, 0.206], ["Zn", "1a", 0, 0, 0.4065], ["Zn", "1a", 0, 0, 0.6025], ["Zn", "1a", 0, 0, 0.7985], ["Zn", "1b", "1/3", "2/3", 0.1025], ["Zn", "1b", "1/3", "2/3", 0.3086], ["Zn", "1b", "1/3", "2/3", 0.5045], ["Zn", "1b", "1/3", "2/3", 0.7005], ["Zn", "1b", "1/3", "2/3", 0.8964], ["Te", "1a", 0, 0, 0.0778], ["Te", "1a", 0, 0, 0.2838], ["Te", "1a", 0, 0, 0.4801], ["Te", "1a", 0, 0, 0.6761], ["Te", "1a", 0, 0, 0.8721], ["Te", "1b", "1/3", "2/3", 0.1759], ["Te", "1b", "1/3", "2/3", 0.3821], ["Te", "1b", "1/3", "2/3", 0.5781], ["Te", "1b", "1/3", "2/3", 0.7741], ["Te", "1b", "1/3", "2/3", 0.9699]], "relaxed_in": "r²SCAN+rVV10", "starting_structure": "a calculated one from the Alexandria database"}, "ground_state": {"method": "r²SCAN+rVV10", "program": "dft", "energy_above_hull_meV_per_atom": 17, "band_gap_eV": 1.83, "band_gap_with_spin_orbit_eV": 1.56, "magnetic_order": "none"}, "notes_on_the_results": {"notes": ["With 2% less and more volume (steps of 0.02 in ln V), and the shape and atoms relaxed, the pressure changes by +1.01 and −0.93 GPa, which is a bulk modulus of 48.5 GPa. Each 1% of volume changes a by 0.35% and c by 0.30%.", "The r²SCAN+rVV10 gap changes by +74 meV when squeezed and by −79 meV when stretched, so dE/d ln V is −3.82 eV and dE/dP is 78.7 meV per GPa.", "The gap stays direct, so the least direct gap has nearly the same slope.", "The remaining notes are on the crystal's structure and ground state.", "The ground state's band edges weren't searched for again with spin–orbit coupling, so its gap with that may be too wide."]}, "run_times": {"this_property": ["r²SCAN+rVV10 relaxation in a fixed cell, 5 runs (20 atoms, 144 k-points): from 25 s (1 step) to 1.7 min (4 steps) on 16 vCPUs (AMD EPYC), summing to 4.2 min.", "r²SCAN+rVV10 single point with band energies, 3 runs (20 atoms, 27 k-points, bands at 20 k-points): 15 to 17 s each on 16 vCPUs (AMD EPYC), summing to 47 s.", "Together these used 80 vCPU-minutes."]}}